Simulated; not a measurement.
{"material": "AlN, as a (0001) film at 0% biaxial strain", "series": ["Wurtzites, in a cell of 48 formula units, as a film at 0% strain: the host changes", "AlN, in a cell of 48 formula units, as a film: the strain changes"], "method": "Plane-wave PAW DFT in our DFT code, with static nuclei, in a neutral periodic cell of 48 formula units, Al48N48. Structures were searched with the learned potential PET-MAD, which also proposed the steps, and relaxed on r²SCAN+rVV10's forces at the k-point (¼, ¼, ¼). Values in r²SCAN, PBEsol and LDA are each relaxed again in that functional, on its own lattice, and HSE06's are single points on the r²SCAN+rVV10 structures. Energies, gaps and charges are taken on four k-points that include Γ, after a search for lower electronic states, which also tries spin in the main method, and in the others if the gap is narrow. A gap is between the last filled and the first empty level there, a defect's included. The smooth cutoff is centred at 570 eV, or 510 eV in HSE06. The film is a bulk cell with no surfaces, whose plane is held at this strain from the same composition's stress-free wurtzite phase (positive is tensile). Its height is free. The RPA (with screening to 400 eV) and G₀W₀ are single points on r²SCAN's orbitals, with the r²SCAN+rVV10 structures folded back to their small cells (8×8×5 k-points for 4 atoms). Coordinations are Hoppe's effective ones, with their weighted bond lengths. The layered structure is the wurtzite's own cell, relaxed with each column's mean buckling held at zero, so it needn't be a minimum. Two cells' levels are lined up by the mean electrostatic potential at their N atoms. There is no vibrational, surface or interface energy.", "known_errors": ["The checks against measurements give mean differences, for r²SCAN+rVV10 unless another method is named. Our marks were set beforehand. A value's is in brackets, and changes between compositions or stresses have to be within 50% of their size, with 80% going the right way.", "The lattice constant a, against AlScN and GaScN films: 0.8% off on 13 values (mark 1%); the changes are 31% off; 9 of 9 go the right way. This met our marks.", "The ratio c/a, against AlScN, AlBN, GaScN and ZnMgO films: 0.9% off on 20 values (mark 1.5%); the changes are 33% off; 12 of 12 go the right way. This met our marks.", "The HSE06 gap, against AlScN, AlBN, AlYN and ZnMgO films: 12% off on 13 values (mark 10%); the changes are 39% off; 7 of 8 go the right way. This missed our marks.", "The dopant's share past which rock salt is lower than wurtzite, against where it first appears in films: 33% off on 4 values (mark 25%). This missed our marks. It's 49% against 35 to 40% in AlScN, 37% against 58% in ZnMgO, and 19% against 30% in AlCrN.", "Other dopants weren't checked, nor the effects of vacancies or strain.", "VASP's r²SCAN+rVV10 differs by 1% on 7 energies (of 339 meV per formula unit on average).", "In undoped crystals, on 33 energies (of 350 meV per formula unit on average), the differences from the RPA are 3% for r²SCAN+rVV10, 5% for r²SCAN, 9% for PBEsol, 6% for LDA and 4% for HSE06.", "A doped cell's stress-free phases are searched twice, the second time harder. So a lower form may remain.", "Another quasi-random arrangement of the dopants changed 36 energies between phases by 5% on average, and 27 meV per formula unit at most."], "energy_over_the_wurtzite_phase_meV_per_formula_unit": {"layered hexagonal (held flat)": {"r²SCAN+rVV10": 434.9, "r²SCAN": 440.3, "PBEsol": 397.0, "LDA": 405.3, "HSE06": 431.1, "RPA@r²SCAN": 435.8, "methods_agree_on_the_sign": "yes"}}, "lowest_of_these": {"r²SCAN+rVV10": "wurtzite", "r²SCAN": "wurtzite", "PBEsol": "wurtzite", "LDA": "wurtzite", "HSE06": "wurtzite", "RPA@r²SCAN": "wurtzite"}, "changes": {"from": "AlN, stress-free", "the layered hexagonal (held flat) phase's energy over the wurtzite phase's, in meV per formula unit": {"r²SCAN+rVV10": 217.5, "r²SCAN": 212.9, "PBEsol": 212.3, "LDA": 224.1, "HSE06": 215.2, "RPA@r²SCAN": 198.4, "methods_agree_on_the_sign": "yes"}, "the wurtzite phase's gap, in eV": {"r²SCAN+rVV10": 0.0, "r²SCAN": 0.0, "PBEsol": 0.0, "LDA": 0.0, "HSE06": 0.0, "G₀W₀@r²SCAN": 0.0, "methods_agree_on_the_sign": "too close to tell"}, "the wurtzite phase's last filled and first empty levels, in eV": {"HSE06": [0.0, 0.0]}}, "phases": {"wurtzite": {"search": "PET-MAD relaxed 1 start, of which 1 kept this phase, and r²SCAN+rVV10 refined 1.", "r²SCAN+rVV10": {"a_A": 3.104, "c_A": 4.972, "c_over_a": 1.602, "mean_u": 0.3817, "least_and_most_buckling_of_a_column_A": [0.59, 0.59], "volume_per_cation_site_A3": 20.74, "by_element": {"Al": {"coordination": 4.0, "bond_A": 1.889, "bader_charge_e": 2.5}, "N": {"coordination": 4.0, "bond_A": 1.889, "bader_charge_e": -2.5}}, "mean_stress_in_the_plane_GPa": -0.1}, "r²SCAN": {"a_A": 3.107, "c_A": 4.978}, "PBEsol": {"a_A": 3.113, "c_A": 4.983}, "LDA": {"a_A": 3.088, "c_A": 4.944}, "gap_eV": {"r²SCAN+rVV10": 4.89, "r²SCAN": 4.9, "PBEsol": 4.11, "LDA": 4.42, "HSE06": 5.63, "G₀W₀@r²SCAN": 6.42}}, "layered hexagonal (held flat)": {"r²SCAN+rVV10": {"a_A": 3.104, "c_A": 4.389, "c_over_a": 1.414, "mean_u": 0.5, "least_and_most_buckling_of_a_column_A": [0.0, 0.0], "volume_per_cation_site_A3": 18.31, "by_element": {"Al": {"coordination": 3.5, "bond_A": 1.821, "bader_charge_e": 2.53}, "N": {"coordination": 3.5, "bond_A": 1.821, "bader_charge_e": -2.53}}, "mean_stress_in_the_plane_GPa": -35.6}, "r²SCAN": {"a_A": 3.107, "c_A": 4.405}, "PBEsol": {"a_A": 3.113, "c_A": 4.396}, "LDA": {"a_A": 3.088, "c_A": 4.344}, "gap_eV": {"r²SCAN+rVV10": 4.33, "r²SCAN": 4.32, "PBEsol": 3.59, "LDA": 3.93, "HSE06": 5.02}, "last_filled_and_first_empty_levels'_shifts_from_the_wurtzite_phase_eV": {"HSE06": [1.52, 0.91]}}}, "r²SCAN+rVV10_structure_of_the_wurtzite_phase": {"cell_A": [[9.311, 0.0, 0.0], [0.0, 10.752, 0.0], [0.0, 0.0, 9.944]], "fractional_positions": {"Al": "0.0000 0.0000 0.0000; 0.1667 0.2500 0.0000; 0.0000 0.1667 0.2500; 0.1667 0.4167 0.2500; 0.0000 0.0000 0.5000; 0.1667 0.2500 0.5000; 0.0000 0.1666 0.7500; 0.1667 0.4167 0.7500; 0.0000 0.5000 0.0000; 0.1667 0.7500 0.0000; 0.0000 0.6667 0.2500; 0.1667 0.9167 0.2500; 0.0000 0.5000 0.5000; 0.1667 0.7500 0.5000; 0.0000 0.6667 0.7500; 0.1667 0.9167 0.7500; 0.3334 0.0000 0.0000; 0.5000 0.2500 0.0000; 0.3333 0.1667 0.2500; 0.5000 0.4167 0.2500; 0.3333 0.0000 0.5000; 0.5000 0.2500 0.5000; 0.3333 0.1667 0.7500; 0.5000 0.4167 0.7500; 0.3333 0.5000 0.0000; 0.5000 0.7500 0.0000; 0.3333 0.6667 0.2500; 0.5000 0.9167 0.2500; 0.3333 0.5000 0.5000; 0.5000 0.7500 0.5000; 0.3333 0.6667 0.7500; 0.5000 0.9167 0.7500; 0.6667 0.0000 0.0000; 0.8333 0.2500 0.0000; 0.6667 0.1667 0.2500; 0.8333 0.4167 0.2500; 0.6667 0.0000 0.5000; 0.8333 0.2500 0.5000; 0.6667 0.1667 0.7500; 0.8333 0.4167 0.7500; 0.6667 0.5000 0.0000; 0.8333 0.7500 0.0000; 0.6667 0.6667 0.2500; 0.8333 0.9167 0.2500; 0.6667 0.5000 0.5000; 0.8333 0.7500 0.5000; 0.6666 0.6667 0.7500; 0.8333 0.9167 0.7500", "N": "0.0000 0.0000 0.1908; 0.1667 0.2500 0.1909; 0.0000 0.1667 0.4409; 0.1667 0.4167 0.4408; 0.0000 0.0000 0.6908; 0.1666 0.2500 0.6908; 0.0000 0.1667 0.9409; 0.1667 0.4167 0.9408; 0.0000 0.5000 0.1909; 0.1667 0.7500 0.1909; 0.0000 0.6667 0.4409; 0.1667 0.9167 0.4409; 0.0000 0.5000 0.6909; 0.1666 0.7500 0.6909; 0.0000 0.6667 0.9409; 0.1667 0.9167 0.9409; 0.3333 0.0000 0.1908; 0.5000 0.2500 0.1909; 0.3333 0.1667 0.4408; 0.5000 0.4167 0.4409; 0.3333 0.0000 0.6908; 0.5000 0.2500 0.6909; 0.3333 0.1667 0.9408; 0.5000 0.4167 0.9409; 0.3333 0.5000 0.1909; 0.5000 0.7500 0.1908; 0.3333 0.6667 0.4408; 0.5000 0.9167 0.4408; 0.3333 0.5000 0.6909; 0.5000 0.7500 0.6908; 0.3333 0.6666 0.9408; 0.5000 0.9167 0.9408; 0.6667 0.0000 0.1909; 0.8333 0.2500 0.1909; 0.6667 0.1667 0.4409; 0.8333 0.4167 0.4409; 0.6667 0.0000 0.6909; 0.8333 0.2500 0.6909; 0.6666 0.1667 0.9409; 0.8333 0.4167 0.9409; 0.6667 0.5000 0.1909; 0.8333 0.7500 0.1909; 0.6667 0.6667 0.4409; 0.8333 0.9167 0.4409; 0.6667 0.5000 0.6908; 0.8333 0.7500 0.6909; 0.6667 0.6667 0.9408; 0.8333 0.9167 0.9409"}}, "run_times": ["one phase's search with PET-MAD, and its r²SCAN+rVV10 relaxations in our DFT code (96 atoms): 56 s on 4 vCPUs (AMD EPYC).", "one phase's r²SCAN+rVV10 relaxations in our DFT code as a clamped film, with starts and steps from PET-MAD (96 atoms): 55 s on 4 vCPUs (AMD EPYC).", "one route's r²SCAN+rVV10 relaxations and elastic bands in our DFT code, with starts and steps from PET-MAD (96 atoms): 643 s on 4 vCPUs (AMD EPYC).", "r²SCAN+rVV10 single points in our DFT code, with a search for lower electronic states and Bader charges (96 atoms): 149 s on 8 vCPUs (AMD EPYC).", "the phases, bands and saddle relaxed again in r²SCAN, in our DFT code, with steps from PET-MAD (96 atoms): 494 s on 4 vCPUs (AMD EPYC).", "r²SCAN single points in our DFT code, with a search for lower electronic states (96 atoms): 36 s on 8 vCPUs (AMD EPYC).", "the phases, bands and saddle relaxed again in PBEsol, in our DFT code, with steps from PET-MAD (96 atoms): 246 s on 4 vCPUs (AMD EPYC).", "PBEsol single points in our DFT code, with a search for lower electronic states (96 atoms): 23 s on 8 vCPUs (AMD EPYC).", "the phases, bands and saddle relaxed again in LDA, in our DFT code, with steps from PET-MAD (96 atoms): 255 s on 4 vCPUs (AMD EPYC).", "LDA single points in our DFT code, with a search for lower electronic states (96 atoms): 19 s on 8 vCPUs (AMD EPYC).", "HSE06 single points in our DFT code, with a search for lower electronic states (96 atoms): 21 s on one H100.", "single point with r²SCAN, then the RPA, in our DFT code, 3 runs (4 atoms): 11 to 14 s each on one H200.", "single point with r²SCAN, then GW, in our DFT code (4 atoms): 11 s on one H200."]}